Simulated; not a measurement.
{"formula": "Mo2Fe3Ni", "space_group": "P6_3/mmc", "property": "electric field gradients and quadrupole couplings", "method": {"name": "r²SCAN", "program": "our DFT code", "known_error": "In our tests on 74 crystals, none a known magnet or with a U, 83 quadrupole couplings lay typically 10% from the measured ones, but small ones can be far off, and in four salts with nearly degenerate d orbitals Fe's Mössbauer splittings were mostly 1.6 to 3 times too large."}, "notes": ["The gradients are for atoms at rest. Vzz is the tensor's principal value of largest size. A coupling is the size of eQVzz/h, for the isotope's tabulated quadrupole moment Q (Stone, IAEA, INDC(NDS)-0833, 2021).", "The gradient at Ni is less sure than the known error says. In our repeats of gradients over 0.3 × 10²¹ V/m² that passed our other checks, our DFT code's and VASP's sizes differed by over a quarter at 17 of 48 sites of Ni and 12 of 44 of Ir, against 4% of all others.", "The gradients are those of the magnetic state, whose order, uneven filling of the orbitals or slight distortion can give a site a gradient or an asymmetry that the structure's symmetry forbids. Where it makes a site's atoms differ, the largest is given. An NQR line leaves out the hyperfine field of that order, which would split it.", "The remaining notes are on the crystal's structure and ground state.", "r²SCAN puts the magnetic metals Cr, Fe and Co too low in energy beside many of their compounds, so one that has been made can seem unstable, most of all where that element is among its competing phases.", "r²SCAN can give a metal moments that are too large, or that the real one lacks, and can choose the wrong order."], "caution": "Some of these results are doubtful; see the notes after them.", "values": {"sites": {"Mo": {"Vzz_1e21_V_per_m2": 0.99, "asymmetry": 0.0, "Vzz_axis": "along c (towards a neighbouring Mo)", "isotope": "95Mo", "quadrupole_coupling_size_MHz": 0.526, "highest_NQR_line_MHz": 0.158}, "Fe": {"Vzz_1e21_V_per_m2": -3.7, "asymmetry": 0.0}, "Ni": {"Vzz_1e21_V_per_m2": 2.36, "asymmetry": 0.0, "isotope": "61Ni", "quadrupole_coupling_size_MHz": 9.24, "highest_NQR_line_MHz": 4.62}}}, "structure": {"cell": {"a": 4.693, "c": 7.893}, "sites": [["Mo", "4f", "1/3", "2/3", 0.0591], ["Fe", "6h", 0.8306, 0.6612, 0.25], ["Ni", "2a", 0, 0, 0]], "relaxed_in": "r²SCAN", "starting_structure": "a calculated one from the Alexandria database"}, "ground_state": {"method": "r²SCAN", "program": "our DFT code", "energy_above_hull_meV_per_atom": 150, "magnetic_order": "antiferromagnetic"}, "notes_on_the_results": {"notes": ["By Löwdin's projections, Mo's d orbitals hold 5.43 electrons, and dxy + dx²−y² − (dxz + dyz)/2 − dz² is +0.01, with z along the axis of Vzz. These counts move charge from anions to cations, so they compare only between sites with like neighbours, and to about 0.03 electron. A positive imbalance makes Vzz more positive, but uneven p orbitals, which aren't counted, often outweigh it.", "At Fe and Ni, a coarser mesh of k-points may change the gradient by up to a quarter, or by 0.04 × 10²¹ V/m² where it is small."]}, "run_times": {"this_property": ["Our DFT code, r²SCAN single point with electric field gradients, 2 runs (12 atoms, spin-polarised): 41 s (847 k-points) and 72 s (1,568 k-points) on 16 vCPUs (AMD EPYC).", "Our DFT code, r²SCAN single point (12 atoms, 847 k-points, spin-polarised): 49 s on 16 vCPUs (AMD EPYC).", "Together these used 43 vCPU-minutes."]}}